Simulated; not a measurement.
{"material": "amorphous Sn₀.₈La₀.₂O₁.₉ on 4H-SiC", "family": "amorphous insulators on GaN and silicon carbide", "design": {"channel": "4H-SiC", "host": "Sn", "guest": "La", "share": 0.2, "nitrogen": 0}, "what": "one periodic stack of amorphous Sn₀.₈La₀.₂O₁.₉ and 4H-SiC(0001), with two interfaces", "formula": "La6Sn24C120H24O69Si120", "method": "Quenched from the melt with the learned potential PET-MAD, and partly relaxed in r²SCAN with the channel's inner planes held. The barriers use this stack's line-up, HSE06 edges for the channel, and dielectric-dependent PBE0 edges for the vibrating glass. The channel is two mirrored halves, whose backs are capped with hydrogen and face each other across a gap.", "check_against_measurements": {"summary": "Barriers for holes were compared with 18 photoemission values from three groups, mostly of simple oxides on GaN. A change of insulator within one group's values was 0.63 eV off, against 1.03 eV for predicting no change, but among the metal oxides alone it was hardly better than predicting no change. Barriers for electrons failed the same check (1.6 eV off, no better than no change), and oxynitrides, the interface's own dipole and the other properties are unchecked.", "properties": {"barrier for holes": {"bar": "missed, with an error in a change of 0.63 eV, where 0.5 was allowed and predicting no change gives 1.03", "least_change_taken_as_resolved": "0.65 eV"}}, "failed": {"barrier for electrons": "an error in a change of 1.63 eV, against a bar of 0.50 and 1.60 for predicting no change"}}, "known_limit": "Against 12 measured cases on GaN and SiC, ten of this method's conduction edges were within about 0.8 eV, as often high as low. MgO's was about 3 eV too low, and that of an oxide of Al and Ti 1.5 eV too high. So a change in the barrier for electrons between insulators was no better than predicting none.", "caveats": ["By our own rule, a cell is partly crystallised if its cations' strongest Bragg peak is over half a perfect crystal's. Glassy ones have 0.15 to 0.4 of it, and some lie between.", "The hybrid's gaps of these glasses can miss those of real films by about 2 eV either way. Silica's is 9.9 eV against a measured 8.9 (Afanas'ev and Stesmans, 2000), and MgO's barriers on GaN are 2.3 eV for holes and 0.1 for electrons, against a measured 1.2 and 2.8 (Supardan and colleagues, 2019)."], "quench_ps": 13.8, "partly_crystallised": false, "strongest_bragg_peak_of_the_cations": 0.356, "barriers_ev": {"electrons": -1.551, "holes": 2.016}, "r2scan_gap_at_one_k_point_ev": 0.85, "largest_force_left_ev_angstrom": 0.062, "structure_from_learned_potential": {"lattice_angstrom": [[9.228, 5.328, 0.0], [-9.228, 5.328, 0.0], [0.0, 0.0, 43.35]], "sites_fractional": [["Si", 0.999, 0.501, 0.6306], ["Si", 0.1671, 0.8344, 0.6323], ["Si", 0.0005, 0.0044, 0.6338], ["Si", 0.1682, 0.3349, 0.634], ["Si", 0.3319, 0.6657, 0.6339], ["Si", 0.3336, 0.1654, 0.6314], ["Si", 0.5021, 0.4997, 0.6325], ["Si", 0.6673, 0.8303, 0.6352], ["Si", 0.5018, 0.9988, 0.6324], ["Si", 0.662, 0.3315, 0.6307], ["Si", 0.8373, 0.669, 0.6305], ["Si", 0.8307, 0.1705, 0.6341], ["C", 0.1671, 0.6671, 0.6177], ["C", 0.3343, 0.9991, 0.6175], ["C", 0.1667, 0.1686, 0.6184], ["C", 0.3335, 0.5001, 0.6188], ["C", 0.5005, 0.83, 0.619], ["C", 0.4976, 0.3327, 0.6168], ["C", 0.6686, 0.6672, 0.6178], ["C", 0.8316, 0.0014, 0.6199], ["C", 0.6663, 0.1667, 0.6171], ["C", 0.8325, 0.4996, 0.6169], ["C", 0.0019, 0.8379, 0.6177], ["C", 0.001, 0.3337, 0.6185], ["Si", 0.1672, 0.6669, 0.5742], ["Si", 0.3336, 0.9998, 0.5742], ["Si", 0.1664, 0.1672, 0.5745], ["Si", 0.3331, 0.4999, 0.5748], ["Si", 0.5002, 0.8323, 0.575], ["Si", 0.4993, 0.3332, 0.5738], ["Si", 0.6668, 0.6671, 0.5743], ["Si", 0.8325, 0.0001, 0.5753], ["Si", 0.6667, 0.1663, 0.5741], ["Si", 0.8331, 0.4998, 0.5736], ["Si", 0.0005, 0.8348, 0.5742], ["Si", 0.0002, 0.3329, 0.5745], ["C", 0.1667, 0.5, 0.5597], ["C", 0.3333, 0.8333, 0.5597], ["C", 0.1667, 1.0, 0.5597], ["C", 0.3333, 0.3333, 0.5597], ["C", 0.5, 0.6667, 0.5597], ["C", 0.5, 0.1667, 0.5597], ["C", 0.6667, 0.5, 0.5597], ["C", 0.8333, 0.8333, 0.5597], ["C", 0.6667, 1.0, 0.5597], ["C", 0.8333, 0.3333, 0.5597], ["C", 0.0, 0.6667, 0.5597], ["C", 0.0, 0.1667, 0.5597], ["Si", 0.1667, 0.5, 0.516], ["Si", 0.3333, 0.8333, 0.516], ["Si", 0.1667, 1.0, 0.516], ["Si", 0.3333, 0.3333, 0.516], ["Si", 0.5, 0.6667, 0.516], ["Si", 0.5, 0.1667, 0.516], ["Si", 0.6667, 0.5, 0.516], ["Si", 0.8333, 0.8333, 0.516], ["Si", 0.6667, 1.0, 0.516], ["Si", 0.8333, 0.3333, 0.516], ["Si", 0.0, 0.6667, 0.516], ["Si", 0.0, 0.1667, 0.516], ["C", 0.1667, 0.6667, 0.5014], ["C", 0.3333, 0.0, 0.5014], ["C", 0.1667, 0.1667, 0.5014], ["C", 0.3333, 0.5, 0.5014], ["C", 0.5, 0.8333, 0.5014], ["C", 0.5, 0.3333, 0.5014], ["C", 0.6667, 0.6667, 0.5014], ["C", 0.8333, 0.0, 0.5014], ["C", 0.6667, 0.1667, 0.5014], ["C", 0.8333, 0.5, 0.5014], ["C", 0.0, 0.8333, 0.5014], ["C", 0.0, 0.3333, 0.5014], ["Si", 0.1667, 0.6667, 0.4579], ["Si", 0.3333, 0.0, 0.4579], ["Si", 0.1667, 0.1667, 0.4579], ["Si", 0.3333, 0.5, 0.4579], ["Si", 0.5, 0.8333, 0.4579], ["Si", 0.5, 0.3333, 0.4579], ["Si", 0.6667, 0.6667, 0.4579], ["Si", 0.8333, 0.0, 0.4579], ["Si", 0.6667, 0.1667, 0.4579], ["Si", 0.8333, 0.5, 0.4579], ["Si", 0.0, 0.8333, 0.4579], ["Si", 0.0, 0.3333, 0.4579], ["C", 1.0, 0.5, 0.4435], ["C", 0.1667, 0.8333, 0.4435], ["C", 0.0, 0.0, 0.4435], ["C", 0.1667, 0.3333, 0.4435], ["C", 0.3333, 0.6667, 0.4435], ["C", 0.3333, 0.1667, 0.4435], ["C", 0.5, 0.5, 0.4435], ["C", 0.6667, 0.8333, 0.4435], ["C", 0.5, 1.0, 0.4435], ["C", 0.6667, 0.3333, 0.4435], ["C", 0.8333, 0.6667, 0.4435], ["C", 0.8333, 0.1667, 0.4435], ["Si", 1.0, 0.5, 0.3998], ["Si", 0.1667, 0.8333, 0.3998], ["Si", 0.0, 0.0, 0.3998], ["Si", 0.1667, 0.3333, 0.3998], ["Si", 0.3333, 0.6667, 0.3998], ["Si", 0.3333, 0.1667, 0.3998], ["Si", 0.5, 0.5, 0.3998], ["Si", 0.6667, 0.8333, 0.3998], ["Si", 0.5, 1.0, 0.3998], ["Si", 0.6667, 0.3333, 0.3998], ["Si", 0.8333, 0.6667, 0.3998], ["Si", 0.8333, 0.1667, 0.3998], ["C", 0.1667, 0.6667, 0.3853], ["C", 0.3333, 0.0, 0.3853], ["C", 0.1667, 0.1667, 0.3853], ["C", 0.3333, 0.5, 0.3853], ["C", 0.5, 0.8333, 0.3853], ["C", 0.5, 0.3333, 0.3853], ["C", 0.6667, 0.6667, 0.3853], ["C", 0.8333, 0.0, 0.3853], ["C", 0.6667, 0.1667, 0.3853], ["C", 0.8333, 0.5, 0.3853], ["C", 0.0, 0.8333, 0.3853], ["C", 0.0, 0.3333, 0.3853], ["H", 0.1667, 0.6667, 0.3606], ["H", 0.3333, 0.0, 0.3606], ["H", 0.1667, 0.1667, 0.3606], ["H", 0.3333, 0.5, 0.3606], ["H", 0.5, 0.8333, 0.3606], ["H", 0.5, 0.3333, 0.3606], ["H", 0.6667, 0.6667, 0.3606], ["H", 0.8333, 0.0, 0.3606], ["H", 0.6667, 0.1667, 0.3606], ["H", 0.8333, 0.5, 0.3606], ["H", 0.0, 0.8333, 0.3606], ["H", 0.0, 0.3333, 0.3606], ["Si", 0.0005, 0.5001, 0.9999], ["Si", 0.1659, 0.8317, 0.0002], ["Si", 0.0001, 0.9997, 0.0008], ["Si", 0.1657, 0.3349, 0.0015], ["Si", 0.3331, 0.666, 0.0003], ["Si", 0.3327, 0.1696, 0.0008], ["Si", 0.5, 0.5017, 0.0012], ["Si", 0.6671, 0.835, 0.0003], ["Si", 0.5029, 0.0007, 0.9985], ["Si", 0.6639, 0.3314, 0.9995], ["Si", 0.835, 0.6696, 0.0005], ["Si", 0.8323, 0.1684, 0.999], ["C", 0.1667, 0.6663, 0.0149], ["C", 0.3348, 0.0015, 0.0133], ["C", 0.1658, 0.1675, 0.0151], ["C", 0.3334, 0.4996, 0.0152], ["C", 0.4999, 0.8341, 0.0144], ["C", 0.5002, 0.3348, 0.0148], ["C", 0.667, 0.6675, 0.0147], ["C", 0.8338, 0.0024, 0.0142], ["C", 0.6668, 0.1672, 0.0143], ["C", 0.8319, 0.5, 0.0136], ["C", 0.0004, 0.8338, 0.0153], ["C", 0.9986, 0.3328, 0.0147], ["Si", 0.1666, 0.6666, 0.058], ["Si", 0.3339, 0.0002, 0.0575], ["Si", 0.1664, 0.1667, 0.0584], ["Si", 0.3333, 0.5, 0.0584], ["Si", 0.4999, 0.8338, 0.0578], ["Si", 0.5002, 0.3336, 0.0582], ["Si", 0.6668, 0.6669, 0.0582], ["Si", 0.8333, 0.0007, 0.0578], ["Si", 0.6667, 0.1666, 0.0577], ["Si", 0.833, 0.4999, 0.0576], ["Si", 0.0, 0.8332, 0.0583], ["Si", 0.9994, 0.333, 0.0581], ["C", 0.1667, 0.5, 0.0725], ["C", 0.3333, 0.8333, 0.0725], ["C", 0.1667, 1.0, 0.0725], ["C", 0.3333, 0.3333, 0.0725], ["C", 0.5, 0.6667, 0.0725], ["C", 0.5, 0.1667, 0.0725], ["C", 0.6667, 0.5, 0.0725], ["C", 0.8333, 0.8333, 0.0725], ["C", 0.6667, 1.0, 0.0725], ["C", 0.8333, 0.3333, 0.0725], ["C", 0.0, 0.6667, 0.0725], ["C", 0.0, 0.1667, 0.0725], ["Si", 0.1667, 0.5, 0.1162], ["Si", 0.3333, 0.8333, 0.1162], ["Si", 0.1667, 1.0, 0.1162], ["Si", 0.3333, 0.3333, 0.1162], ["Si", 0.5, 0.6667, 0.1162], ["Si", 0.5, 0.1667, 0.1162], ["Si", 0.6667, 0.5, 0.1162], ["Si", 0.8333, 0.8333, 0.1162], ["Si", 0.6667, 1.0, 0.1162], ["Si", 0.8333, 0.3333, 0.1162], ["Si", 0.0, 0.6667, 0.1162], ["Si", 0.0, 0.1667, 0.1162], ["C", 0.1667, 0.6667, 0.1307], ["C", 0.3333, 0.0, 0.1307], ["C", 0.1667, 0.1667, 0.1307], ["C", 0.3333, 0.5, 0.1307], ["C", 0.5, 0.8333, 0.1307], ["C", 0.5, 0.3333, 0.1307], ["C", 0.6667, 0.6667, 0.1307], ["C", 0.8333, 0.0, 0.1307], ["C", 0.6667, 0.1667, 0.1307], ["C", 0.8333, 0.5, 0.1307], ["C", 0.0, 0.8333, 0.1307], ["C", 0.0, 0.3333, 0.1307], ["Si", 0.1667, 0.6667, 0.1743], ["Si", 0.3333, 0.0, 0.1743], ["Si", 0.1667, 0.1667, 0.1743], ["Si", 0.3333, 0.5, 0.1743], ["Si", 0.5, 0.8333, 0.1743], ["Si", 0.5, 0.3333, 0.1743], ["Si", 0.6667, 0.6667, 0.1743], ["Si", 0.8333, 0.0, 0.1743], ["Si", 0.6667, 0.1667, 0.1743], ["Si", 0.8333, 0.5, 0.1743], ["Si", 0.0, 0.8333, 0.1743], ["Si", 0.0, 0.3333, 0.1743], ["C", 1.0, 0.5, 0.1886], ["C", 0.1667, 0.8333, 0.1886], ["C", 0.0, 0.0, 0.1886], ["C", 0.1667, 0.3333, 0.1886], ["C", 0.3333, 0.6667, 0.1886], ["C", 0.3333, 0.1667, 0.1886], ["C", 0.5, 0.5, 0.1886], ["C", 0.6667, 0.8333, 0.1886], ["C", 0.5, 1.0, 0.1886], ["C", 0.6667, 0.3333, 0.1886], ["C", 0.8333, 0.6667, 0.1886], ["C", 0.8333, 0.1667, 0.1886], ["Si", 1.0, 0.5, 0.2323], ["Si", 0.1667, 0.8333, 0.2323], ["Si", 0.0, 0.0, 0.2323], ["Si", 0.1667, 0.3333, 0.2323], ["Si", 0.3333, 0.6667, 0.2323], ["Si", 0.3333, 0.1667, 0.2323], ["Si", 0.5, 0.5, 0.2323], ["Si", 0.6667, 0.8333, 0.2323], ["Si", 0.5, 1.0, 0.2323], ["Si", 0.6667, 0.3333, 0.2323], ["Si", 0.8333, 0.6667, 0.2323], ["Si", 0.8333, 0.1667, 0.2323], ["C", 0.1667, 0.6667, 0.2469], ["C", 0.3333, 0.0, 0.2469], ["C", 0.1667, 0.1667, 0.2469], ["C", 0.3333, 0.5, 0.2469], ["C", 0.5, 0.8333, 0.2469], ["C", 0.5, 0.3333, 0.2469], ["C", 0.6667, 0.6667, 0.2469], ["C", 0.8333, 0.0, 0.2469], ["C", 0.6667, 0.1667, 0.2469], ["C", 0.8333, 0.5, 0.2469], ["C", 0.0, 0.8333, 0.2469], ["C", 0.0, 0.3333, 0.2469], ["H", 0.1667, 0.6667, 0.2716], ["H", 0.3333, 0.0, 0.2716], ["H", 0.1667, 0.1667, 0.2716], ["H", 0.3333, 0.5, 0.2716], ["H", 0.5, 0.8333, 0.2716], ["H", 0.5, 0.3333, 0.2716], ["H", 0.6667, 0.6667, 0.2716], ["H", 0.8333, 0.0, 0.2716], ["H", 0.6667, 0.1667, 0.2716], ["H", 0.8333, 0.5, 0.2716], ["H", 0.0, 0.8333, 0.2716], ["H", 0.0, 0.3333, 0.2716], ["Sn", 0.1315, 0.644, 0.8608], ["O", 0.7089, 0.4984, 0.8015], ["O", 0.2318, 0.0045, 0.789], ["Sn", 0.5051, 0.3374, 0.9329], ["Sn", 0.1429, 0.6893, 0.7718], ["O", 0.119, 0.6774, 0.7237], ["Sn", 0.0214, 0.7918, 0.9311], ["O", 0.9794, 0.3681, 0.7208], ["O", 0.6429, 0.3139, 0.9618], ["Sn", 0.0712, 0.3275, 0.7617], ["O", 0.2822, 0.5731, 0.8504], ["O", 0.3314, 0.1599, 0.6691], ["O", 0.6504, 0.3304, 0.6679], ["O", 0.9972, 0.4237, 0.8553], ["O", 0.8078, 0.3104, 0.9097], ["O", 0.6588, 0.0569, 0.885], ["O", 0.1634, 0.9982, 0.915], ["Sn", 0.5594, 0.3396, 0.8276], ["O", 0.2552, 0.5131, 0.7383], ["Sn", 0.287, 0.1937, 0.7698], ["O", 0.3281, 0.3403, 0.914], ["O", 0.635, 0.8686, 0.7498], ["O", 0.9934, 0.7434, 0.7785], ["O", 0.0253, 0.2042, 0.9089], ["La", 0.4581, 0.9862, 0.8086], ["O", 0.5113, 0.5014, 0.6697], ["O", 0.3574, 0.8032, 0.7643], ["O", 0.6595, 0.5202, 0.9133], ["O", 0.5125, 0.6762, 0.9082], ["Sn", 0.4824, 0.6301, 0.838], ["Sn", 0.1497, 0.1609, 0.9355], ["O", 0.6681, 0.1894, 0.7256], ["O", 0.5035, 0.507, 0.9622], ["O", 0.6743, 0.8387, 0.963], ["O", 0.8643, 0.183, 0.769], ["O", 0.675, 0.8176, 0.673], ["O", 0.9821, 0.63, 0.9022], ["Sn", 0.0152, 0.7779, 0.7039], ["Sn", 0.9881, 0.353, 0.9317], ["O", 0.3303, 0.1935, 0.9631], ["Sn", 0.1565, 0.5229, 0.6983], ["O", 0.8296, 0.1792, 0.9607], ["Sn", 0.0682, 0.8785, 0.8178], ["Sn", 0.1829, 0.1614, 0.698], ["O", 0.3197, 0.6578, 0.6719], ["O", 0.8892, 0.8988, 0.8107], ["O", 0.0424, 0.4819, 0.7834], ["Sn", 0.7885, 0.2562, 0.8617], ["O", 0.1617, 0.3365, 0.9628], ["Sn", 0.3368, 0.5371, 0.9294], ["La", 0.7713, 0.3458, 0.7709], ["O", 0.5704, 0.8549, 0.8321], ["Sn", 0.803, 0.3541, 0.6965], ["O", 0.8272, 0.1885, 0.6716], ["Sn", 0.6742, 0.641, 0.6958], ["La", 0.7517, 0.6964, 0.773], ["Sn", 0.7762, 0.93, 0.8433], ["O", 0.1647, 0.8316, 0.6697], ["La", 0.1517, 0.3066, 0.8539], ["O", 0.162, 0.8237, 0.9631], ["O", 0.8586, 0.799, 0.9064], ["O", 0.506, 0.9962, 0.6693], ["O", 0.4744, 0.1592, 0.9106], ["O", 0.9913, 0.501, 0.669], ["O", 0.5556, 0.5869, 0.7337], ["O", 0.8395, 0.686, 0.9624], ["O", 0.2733, 0.8328, 0.8811], ["O", 0.7965, 0.5144, 0.7218], ["Sn", 0.4517, 0.6815, 0.7527], ["O", 0.1702, 0.3363, 0.6731], ["O", 0.8943, 0.1394, 0.8485], ["O", 0.0103, 0.9989, 0.9632], ["O", 0.6928, 0.7109, 0.8554], ["O", 0.6861, 0.2172, 0.8204], ["O", 0.972, 0.7042, 0.8469], ["O", 0.2062, 0.7732, 0.8184], ["O", 0.9985, 0.4945, 0.9628], ["Sn", 0.8055, 0.6127, 0.8766], ["O", 0.4331, 0.4193, 0.8447], ["O", 0.7062, 0.4041, 0.8631], ["O", 0.076, 0.1703, 0.7353], ["O", 0.008, 0.0181, 0.6718], ["O", 0.1956, 0.2916, 0.7931], ["O", 0.4967, 0.6181, 0.7926], ["O", 0.4842, 0.2356, 0.786], ["O", 0.8485, 0.7968, 0.7214], ["La", 0.4147, 0.0456, 0.709], ["O", 0.5125, 0.0006, 0.9611], ["O", 0.1636, 0.9738, 0.7199], ["Sn", 0.2984, 0.0281, 0.8794], ["Sn", 0.639, 0.1201, 0.9272], ["O", 0.1616, 0.4982, 0.9072], ["O", 0.1424, 0.0333, 0.8523], ["O", 0.4378, 0.1338, 0.8465], ["La", 0.8041, 0.0426, 0.7201], ["Sn", 0.6801, 0.7029, 0.9335], ["O", 0.3332, 0.6564, 0.9634], ["O", 0.8476, 0.6724, 0.6687], ["O", 0.3613, 0.243, 0.7274]]}, "structure_after_r2scan": {"lattice_angstrom": [[9.228, 5.328, 0.0], [-9.228, 5.328, 0.0], [0.0, 0.0, 43.35]], "sites_fractional": [["Si", 0.9998, 0.4995, 0.6308], ["Si", 0.1648, 0.8302, 0.6324], ["Si", 0.0018, 0.0026, 0.6334], ["Si", 0.1686, 0.3347, 0.6332], ["Si", 0.3331, 0.6654, 0.6334], ["Si", 0.3338, 0.1639, 0.6316], ["Si", 0.5005, 0.4994, 0.6318], ["Si", 0.669, 0.8329, 0.6326], ["Si", 0.5013, 0.9993, 0.632], ["Si", 0.6649, 0.3329, 0.6313], ["Si", 0.8363, 0.6661, 0.6302], ["Si", 0.832, 0.1691, 0.6326], ["C", 0.1673, 0.6655, 0.6177], ["C", 0.3327, 0.9968, 0.6177], ["C", 0.1675, 0.1676, 0.6184], ["C", 0.3339, 0.5002, 0.6181], ["C", 0.5008, 0.831, 0.6186], ["C", 0.4988, 0.3323, 0.6175], ["C", 0.6686, 0.6666, 0.6174], ["C", 0.8343, 0.0019, 0.6189], ["C", 0.6664, 0.1669, 0.6172], ["C", 0.834, 0.4992, 0.6168], ["C", 0.001, 0.8354, 0.6178], ["C", 0.001, 0.3331, 0.6179], ["Si", 0.1671, 0.6665, 0.5742], ["Si", 0.333, 0.9991, 0.5743], ["Si", 0.1667, 0.167, 0.5745], ["Si", 0.3332, 0.5, 0.5745], ["Si", 0.4999, 0.8324, 0.5746], ["Si", 0.4995, 0.3329, 0.5741], ["Si", 0.6669, 0.6668, 0.574], ["Si", 0.8335, 0.0004, 0.5747], ["Si", 0.6665, 0.1666, 0.5741], ["Si", 0.8335, 0.4996, 0.5737], ["Si", 0.0004, 0.8342, 0.5742], ["Si", 0.0003, 0.3331, 0.5743], ["C", 0.1667, 0.5, 0.5597], ["C", 0.3333, 0.8333, 0.5597], ["C", 0.1667, 1.0, 0.5597], ["C", 0.3333, 0.3333, 0.5597], ["C", 0.5, 0.6667, 0.5597], ["C", 0.5, 0.1667, 0.5597], ["C", 0.6667, 0.5, 0.5597], ["C", 0.8333, 0.8333, 0.5597], ["C", 0.6667, 1.0, 0.5597], ["C", 0.8333, 0.3333, 0.5597], ["C", 0.0, 0.6667, 0.5597], ["C", 0.0, 0.1667, 0.5597], ["Si", 0.1667, 0.5, 0.516], ["Si", 0.3333, 0.8333, 0.516], ["Si", 0.1667, 1.0, 0.516], ["Si", 0.3333, 0.3333, 0.516], ["Si", 0.5, 0.6667, 0.516], ["Si", 0.5, 0.1667, 0.516], ["Si", 0.6667, 0.5, 0.516], ["Si", 0.8333, 0.8333, 0.516], ["Si", 0.6667, 1.0, 0.516], ["Si", 0.8333, 0.3333, 0.516], ["Si", 0.0, 0.6667, 0.516], ["Si", 0.0, 0.1667, 0.516], ["C", 0.1667, 0.6667, 0.5014], ["C", 0.3333, 0.0, 0.5014], ["C", 0.1667, 0.1667, 0.5014], ["C", 0.3333, 0.5, 0.5014], ["C", 0.5, 0.8333, 0.5014], ["C", 0.5, 0.3333, 0.5014], ["C", 0.6667, 0.6667, 0.5014], ["C", 0.8333, 0.0, 0.5014], ["C", 0.6667, 0.1667, 0.5014], ["C", 0.8333, 0.5, 0.5014], ["C", 0.0, 0.8333, 0.5014], ["C", 0.0, 0.3333, 0.5014], ["Si", 0.1667, 0.6667, 0.4579], ["Si", 0.3333, 0.0, 0.4579], ["Si", 0.1667, 0.1667, 0.4579], ["Si", 0.3333, 0.5, 0.4579], ["Si", 0.5, 0.8333, 0.4579], ["Si", 0.5, 0.3333, 0.4579], ["Si", 0.6667, 0.6667, 0.4579], ["Si", 0.8333, 0.0, 0.4579], ["Si", 0.6667, 0.1667, 0.4579], ["Si", 0.8333, 0.5, 0.4579], ["Si", 0.0, 0.8333, 0.4579], ["Si", 0.0, 0.3333, 0.4579], ["C", 1.0, 0.5, 0.4435], ["C", 0.1667, 0.8333, 0.4435], ["C", 0.0, 0.0, 0.4435], ["C", 0.1667, 0.3333, 0.4435], ["C", 0.3333, 0.6667, 0.4435], ["C", 0.3333, 0.1667, 0.4435], ["C", 0.5, 0.5, 0.4435], ["C", 0.6667, 0.8333, 0.4435], ["C", 0.5, 1.0, 0.4435], ["C", 0.6667, 0.3333, 0.4435], ["C", 0.8333, 0.6667, 0.4435], ["C", 0.8333, 0.1667, 0.4435], ["Si", 1.0, 0.5, 0.3998], ["Si", 0.1667, 0.8333, 0.3998], ["Si", 0.0, 0.0, 0.3998], ["Si", 0.1667, 0.3333, 0.3998], ["Si", 0.3333, 0.6667, 0.3998], ["Si", 0.3333, 0.1667, 0.3998], ["Si", 0.5, 0.5, 0.3998], ["Si", 0.6667, 0.8333, 0.3998], ["Si", 0.5, 1.0, 0.3998], ["Si", 0.6667, 0.3333, 0.3998], ["Si", 0.8333, 0.6667, 0.3998], ["Si", 0.8333, 0.1667, 0.3998], ["C", 0.1667, 0.6667, 0.3853], ["C", 0.3333, 0.0, 0.3853], ["C", 0.1667, 0.1667, 0.3853], ["C", 0.3333, 0.5, 0.3853], ["C", 0.5, 0.8333, 0.3853], ["C", 0.5, 0.3333, 0.3853], ["C", 0.6667, 0.6667, 0.3853], ["C", 0.8333, 0.0, 0.3853], ["C", 0.6667, 0.1667, 0.3853], ["C", 0.8333, 0.5, 0.3853], ["C", 0.0, 0.8333, 0.3853], ["C", 0.0, 0.3333, 0.3853], ["H", 0.1667, 0.6667, 0.3606], ["H", 0.3333, 0.0, 0.3606], ["H", 0.1667, 0.1667, 0.3606], ["H", 0.3333, 0.5, 0.3606], ["H", 0.5, 0.8333, 0.3606], ["H", 0.5, 0.3333, 0.3606], ["H", 0.6667, 0.6667, 0.3606], ["H", 0.8333, 0.0, 0.3606], ["H", 0.6667, 0.1667, 0.3606], ["H", 0.8333, 0.5, 0.3606], ["H", 0.0, 0.8333, 0.3606], ["H", 0.0, 0.3333, 0.3606], ["Si", 0.9997, 0.5001, 0.0], ["Si", 0.1658, 0.8315, 0.0001], ["Si", 0.9987, 0.9981, 0.0006], ["Si", 0.1648, 0.3352, 0.0015], ["Si", 0.333, 0.6658, 0.9998], ["Si", 0.3313, 0.1685, 0.0008], ["Si", 0.4996, 0.5012, 0.001], ["Si", 0.6659, 0.834, 0.9996], ["Si", 0.501, 0.9992, 0.9989], ["Si", 0.6632, 0.3297, 0.9997], ["Si", 0.8329, 0.6681, 0.0007], ["Si", 0.8316, 0.1677, 0.9994], ["C", 0.1668, 0.6662, 0.0146], ["C", 0.3336, 0.0011, 0.0133], ["C", 0.1643, 0.1669, 0.0147], ["C", 0.3329, 0.4993, 0.0148], ["C", 0.4992, 0.833, 0.0142], ["C", 0.4995, 0.3341, 0.0144], ["C", 0.6658, 0.6671, 0.0146], ["C", 0.8329, 0.0011, 0.0137], ["C", 0.666, 0.1662, 0.0144], ["C", 0.8308, 0.4991, 0.0135], ["C", 0.9995, 0.8328, 0.015], ["C", 0.9982, 0.3328, 0.0147], ["Si", 0.1668, 0.6666, 0.0579], ["Si", 0.3336, 0.0, 0.0576], ["Si", 0.166, 0.1665, 0.0583], ["Si", 0.3333, 0.5, 0.0583], ["Si", 0.4998, 0.8334, 0.0577], ["Si", 0.5002, 0.3335, 0.0582], ["Si", 0.6664, 0.6668, 0.0582], ["Si", 0.8331, 0.0004, 0.0578], ["Si", 0.6666, 0.1664, 0.0579], ["Si", 0.8327, 0.4996, 0.0577], ["Si", 0.9999, 0.8331, 0.0583], ["Si", 0.9994, 0.3329, 0.0582], ["C", 0.1667, 0.5, 0.0725], ["C", 0.3333, 0.8333, 0.0725], ["C", 0.1667, 1.0, 0.0725], ["C", 0.3333, 0.3333, 0.0725], ["C", 0.5, 0.6667, 0.0725], ["C", 0.5, 0.1667, 0.0725], ["C", 0.6667, 0.5, 0.0725], ["C", 0.8333, 0.8333, 0.0725], ["C", 0.6667, 1.0, 0.0725], ["C", 0.8333, 0.3333, 0.0725], ["C", 0.0, 0.6667, 0.0725], ["C", 0.0, 0.1667, 0.0725], ["Si", 0.1667, 0.5, 0.1162], ["Si", 0.3333, 0.8333, 0.1162], ["Si", 0.1667, 1.0, 0.1162], ["Si", 0.3333, 0.3333, 0.1162], ["Si", 0.5, 0.6667, 0.1162], ["Si", 0.5, 0.1667, 0.1162], ["Si", 0.6667, 0.5, 0.1162], ["Si", 0.8333, 0.8333, 0.1162], ["Si", 0.6667, 1.0, 0.1162], ["Si", 0.8333, 0.3333, 0.1162], ["Si", 0.0, 0.6667, 0.1162], ["Si", 0.0, 0.1667, 0.1162], ["C", 0.1667, 0.6667, 0.1307], ["C", 0.3333, 0.0, 0.1307], ["C", 0.1667, 0.1667, 0.1307], ["C", 0.3333, 0.5, 0.1307], ["C", 0.5, 0.8333, 0.1307], ["C", 0.5, 0.3333, 0.1307], ["C", 0.6667, 0.6667, 0.1307], ["C", 0.8333, 0.0, 0.1307], ["C", 0.6667, 0.1667, 0.1307], ["C", 0.8333, 0.5, 0.1307], ["C", 0.0, 0.8333, 0.1307], ["C", 0.0, 0.3333, 0.1307], ["Si", 0.1667, 0.6667, 0.1743], ["Si", 0.3333, 0.0, 0.1743], ["Si", 0.1667, 0.1667, 0.1743], ["Si", 0.3333, 0.5, 0.1743], ["Si", 0.5, 0.8333, 0.1743], ["Si", 0.5, 0.3333, 0.1743], ["Si", 0.6667, 0.6667, 0.1743], ["Si", 0.8333, 0.0, 0.1743], ["Si", 0.6667, 0.1667, 0.1743], ["Si", 0.8333, 0.5, 0.1743], ["Si", 0.0, 0.8333, 0.1743], ["Si", 0.0, 0.3333, 0.1743], ["C", 1.0, 0.5, 0.1886], ["C", 0.1667, 0.8333, 0.1886], ["C", 0.0, 0.0, 0.1886], ["C", 0.1667, 0.3333, 0.1886], ["C", 0.3333, 0.6667, 0.1886], ["C", 0.3333, 0.1667, 0.1886], ["C", 0.5, 0.5, 0.1886], ["C", 0.6667, 0.8333, 0.1886], ["C", 0.5, 1.0, 0.1886], ["C", 0.6667, 0.3333, 0.1886], ["C", 0.8333, 0.6667, 0.1886], ["C", 0.8333, 0.1667, 0.1886], ["Si", 1.0, 0.5, 0.2323], ["Si", 0.1667, 0.8333, 0.2323], ["Si", 0.0, 0.0, 0.2323], ["Si", 0.1667, 0.3333, 0.2323], ["Si", 0.3333, 0.6667, 0.2323], ["Si", 0.3333, 0.1667, 0.2323], ["Si", 0.5, 0.5, 0.2323], ["Si", 0.6667, 0.8333, 0.2323], ["Si", 0.5, 1.0, 0.2323], ["Si", 0.6667, 0.3333, 0.2323], ["Si", 0.8333, 0.6667, 0.2323], ["Si", 0.8333, 0.1667, 0.2323], ["C", 0.1667, 0.6667, 0.2469], ["C", 0.3333, 0.0, 0.2469], ["C", 0.1667, 0.1667, 0.2469], ["C", 0.3333, 0.5, 0.2469], ["C", 0.5, 0.8333, 0.2469], ["C", 0.5, 0.3333, 0.2469], ["C", 0.6667, 0.6667, 0.2469], ["C", 0.8333, 0.0, 0.2469], ["C", 0.6667, 0.1667, 0.2469], ["C", 0.8333, 0.5, 0.2469], ["C", 0.0, 0.8333, 0.2469], ["C", 0.0, 0.3333, 0.2469], ["H", 0.1667, 0.6667, 0.2716], ["H", 0.3333, 0.0, 0.2716], ["H", 0.1667, 0.1667, 0.2716], ["H", 0.3333, 0.5, 0.2716], ["H", 0.5, 0.8333, 0.2716], ["H", 0.5, 0.3333, 0.2716], ["H", 0.6667, 0.6667, 0.2716], ["H", 0.8333, 0.0, 0.2716], ["H", 0.6667, 0.1667, 0.2716], ["H", 0.8333, 0.5, 0.2716], ["H", 0.0, 0.8333, 0.2716], ["H", 0.0, 0.3333, 0.2716], ["Sn", 0.1389, 0.6157, 0.8632], ["O", 0.714, 0.458, 0.7995], ["O", 0.2349, 0.9628, 0.7919], ["Sn", 0.5002, 0.3328, 0.9335], ["Sn", 0.1468, 0.6486, 0.7723], ["O", 0.1505, 0.6628, 0.724], ["Sn", 0.0137, 0.7966, 0.933], ["O", 0.9865, 0.3478, 0.7204], ["O", 0.6414, 0.309, 0.9615], ["Sn", 0.0835, 0.2976, 0.7584], ["O", 0.29, 0.5448, 0.8505], ["O", 0.3348, 0.1537, 0.6691], ["O", 0.6659, 0.341, 0.6686], ["O", 0.0028, 0.3932, 0.8559], ["O", 0.8134, 0.3116, 0.91], ["O", 0.6571, 0.0493, 0.8895], ["O", 0.159, 0.9977, 0.9144], ["Sn", 0.5686, 0.3127, 0.8282], ["O", 0.2651, 0.488, 0.7376], ["Sn", 0.2984, 0.1509, 0.7722], ["O", 0.327, 0.3403, 0.9136], ["O", 0.5747, 0.852, 0.7302], ["O", 0.9989, 0.7046, 0.7787], ["O", 0.0289, 0.2107, 0.909], ["La", 0.4462, 0.9418, 0.8177], ["O", 0.5081, 0.5076, 0.6693], ["O", 0.3622, 0.7724, 0.7707], ["O", 0.6566, 0.5112, 0.9133], ["O", 0.512, 0.6678, 0.9063], ["Sn", 0.4918, 0.6056, 0.8374], ["Sn", 0.1485, 0.1622, 0.9357], ["O", 0.678, 0.1755, 0.7253], ["O", 0.5036, 0.5053, 0.9617], ["O", 0.6719, 0.835, 0.9622], ["O", 0.8776, 0.1464, 0.7677], ["O", 0.6822, 0.8299, 0.6707], ["O", 0.9877, 0.6351, 0.9055], ["Sn", 0.0016, 0.7245, 0.7048], ["Sn", 0.9917, 0.3564, 0.9324], ["O", 0.3271, 0.1921, 0.9629], ["Sn", 0.1656, 0.5008, 0.6966], ["O", 0.8306, 0.1794, 0.9609], ["Sn", 0.0658, 0.8329, 0.8185], ["Sn", 0.1846, 0.0987, 0.7001], ["O", 0.3234, 0.6603, 0.6717], ["O", 0.8919, 0.8597, 0.8093], ["O", 0.0538, 0.4418, 0.7839], ["Sn", 0.7937, 0.2296, 0.8642], ["O", 0.161, 0.3381, 0.9623], ["Sn", 0.3366, 0.5369, 0.9287], ["La", 0.7761, 0.2928, 0.7727], ["O", 0.5854, 0.8303, 0.8357], ["Sn", 0.8091, 0.3408, 0.6966], ["O", 0.8289, 0.1805, 0.6705], ["Sn", 0.6703, 0.6573, 0.6928], ["La", 0.7596, 0.6502, 0.7701], ["Sn", 0.7926, 0.8943, 0.8439], ["O", 0.154, 0.8187, 0.67], ["La", 0.1531, 0.2795, 0.8484], ["O", 0.162, 0.8262, 0.9628], ["O", 0.8534, 0.7949, 0.9058], ["O", 0.5065, 0.9969, 0.669], ["O", 0.4723, 0.1557, 0.9114], ["O", 0.9956, 0.4976, 0.6698], ["O", 0.5668, 0.5772, 0.7324], ["O", 0.8335, 0.6823, 0.9624], ["O", 0.2898, 0.8253, 0.8756], ["O", 0.843, 0.5195, 0.7232], ["Sn", 0.4559, 0.6636, 0.7513], ["O", 0.1705, 0.3409, 0.6713], ["O", 0.8952, 0.1028, 0.8505], ["O", 0.0089, 0.9955, 0.9624], ["O", 0.7004, 0.6758, 0.8546], ["O", 0.6877, 0.1803, 0.8237], ["O", 0.9701, 0.6609, 0.8479], ["O", 0.1982, 0.7238, 0.8198], ["O", 0.9975, 0.4955, 0.9629], ["Sn", 0.8097, 0.5878, 0.8789], ["O", 0.4372, 0.3943, 0.8409], ["O", 0.7119, 0.3824, 0.8635], ["O", 0.0803, 0.145, 0.7312], ["O", 0.0067, 0.0116, 0.6717], ["O", 0.2017, 0.2537, 0.7911], ["O", 0.5235, 0.6201, 0.7914], ["O", 0.4916, 0.1931, 0.7885], ["O", 0.8456, 0.7849, 0.7206], ["La", 0.4113, 0.9594, 0.7133], ["O", 0.5096, 0.9975, 0.9616], ["O", 0.1505, 0.918, 0.7228], ["Sn", 0.2952, 0.012, 0.8811], ["Sn", 0.6424, 0.1272, 0.9299], ["O", 0.1631, 0.5152, 0.9077], ["O", 0.1326, 0.9922, 0.852], ["O", 0.4333, 0.1185, 0.8485], ["La", 0.8149, 0.028, 0.7139], ["Sn", 0.6765, 0.697, 0.9331], ["O", 0.3356, 0.6568, 0.9627], ["O", 0.8387, 0.6619, 0.6687], ["O", 0.3628, 0.179, 0.7299]]}, "definitions": "The barrier for holes is the channel's valence edge less the insulator's, and that for electrons is the insulator's conduction edge less the channel's. By our own rule, the glass's valence edge passes over one filled level for every 20 anions, which in oxides usually puts it 0.2 to 0.7 eV under the highest, and with nitrogen can put it further. Its conduction edge passes over up to as many empty levels that are spread over fewer than ten atoms.", "run_times": ["r²SCAN and HSE06 on the channel's crystal (8 atoms): 8 s on 16 vCPUs (Intel Xeon).", "melt, quench and vibrations of the glass with PET-MAD, 6 runs (116 atoms): 1,493 to 1,889 s each on 4 vCPUs (AMD EPYC, Intel Xeon).", "r²SCAN relaxation of the glass in the DFT code, 6 runs (116 atoms): 153 to 797 s each on 16 vCPUs (AMD EPYC, Intel Xeon).", "levels of the glass in the DFT code, once with HSE06 and twice with dielectric-dependent PBE0, 6 runs (116 atoms): 384 to 1,039 s each on 16 vCPUs (AMD EPYC, Intel Xeon).", "melt and quench of the insulator on the channel with PET-MAD, 10 runs (267 atoms): 679 to 1,746 s each on 16 vCPUs (AMD EPYC, Intel Xeon).", "r²SCAN relaxation of the stack in the DFT code, 10 runs (363 atoms): 185 to 957 s each on 16 vCPUs (AMD EPYC, Intel Xeon)."]}